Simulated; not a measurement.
{"formula": "LaAgSb", "space_group": "P6_3/mmc", "property": "optical response and colour of a metal", "method": {"name": "r²SCAN+rVV10", "program": "dft", "known_error": "In our tests on 21 metals, its reflectance near 633 nm missed the measured one by 4 percentage points in the median, but by 19 to 28 in copper, TiN and AuAl₂, and in an earlier test by 38 in VN."}, "notes": ["The spectrum is that of independent particles, without local fields or spin–orbit coupling. The free electrons' damping isn't calculated, but taken as 0.1 eV. The transitions between bands are smeared by 0.1 eV, and their lifetimes, which would smooth peaks and dips, are left out.", "A reflectance is a flat surface's at normal incidence, and the colour is that of its mirror reflection in daylight. They and ε are means over polarisations. The film is free-standing and has that mean ε, and the sunlight is AM1.5G. The sphere is far smaller than the wavelength, and a value for a range is a mean over photon energy.", "r²SCAN+rVV10 puts the filled d bands of Ag too high, so any transitions from them begin too low, in a true metal by some tenths of an eV. r²SCAN+rVV10 misplaces the f levels of La, so the transitions from or to them are unreliable."], "caution": "Some of these results are doubtful; see the notes after them.", "structure": {"cell": {"a": 4.697, "c": 16.893}, "sites": [["La", "2a", 0, 0, 0], ["La", "2b", 0, 0, 0.25], ["Ag", "4f", "1/3", "2/3", 0.1609], ["Sb", "4f", "1/3", "2/3", 0.6124]], "relaxed_in": "r²SCAN+rVV10", "starting_structure": "a guess, made by putting other elements into another crystal's structure, and relaxing or resizing it with learned potentials"}, "values": {"unscreened_plasma_energy_of_free_electrons_eV": null, "polarisation_of_plasmon_and_onset": "none, as they are those of the mean ε", "lowest_plasmon_eV": null, "interband_onset_eV": null, "reflectance_percent": {"450 nm": 43, "550 nm": 47, "633 nm": 49, "650 nm": 49}, "permittivity_at_633_nm": {"ε1": 13, "ε2": 21}, "interband_ε2": {"0.5 eV": 4.6, "0.75 eV": 7.7, "1 eV": 14, "1.25 eV": 12, "1.5 eV": 16, "2 eV": 21, "3 eV": 14, "5 eV": 8.7}, "colour_CIELAB": {"L*": 75, "a*": 0, "b*": 5, "C*": 5}, "sunlight_absorbed_by_an_opaque_piece_percent": 54, "daylight_through_a_10_nm_film_percent": 24, "width_of_hyperbolic_range_eV": 0.0, "absorption_of_a_small_sphere_in_water_um2_per_um3": {"400 to 700 nm": 12, "700 to 1350 nm": 3.0}, "mean_interband_ε2_from_800_to_2500_nm": 11}, "ground_state": {"method": "r²SCAN+rVV10", "program": "dft", "energy_above_hull_meV_per_atom": 90, "magnetic_order": "none"}, "notes_on_the_results": {"notes": ["In this method it is a semimetal, whose few free carriers depend on how the Fermi level is smeared. Their plasma energy comes out about 1.0 eV (1.0 across c and 0.9 along c), which is too rough to count as a value, and the plasmon gets none either.", "Up to 8 eV, the mean ε₂ of the transitions between bands has a local peak of 21 at 2.0 eV. It is already over 1 at 0.3 eV, the lowest energy that is looked at, so no onset is given.", "At 633 nm, depending on the polarisation, it reflects 50% across c and 48% along c, a contrast of 2 points.", "The absorption of a small sphere of it in water has no strong, clear peak between 0.5 and 5 eV, but rises to 54 μm² per μm³ by 5 eV. The sphere's plasmon needs ε₁ near −3.5 and a small ε₂.", "From 3.70 eV to 5.12 eV, ε₁ is negative for one polarisation and positive for another, and that is the widest of several such stretches. But to count as hyperbolic it has to be larger in size than ε₂ in both, and no such range is 0.05 eV wide. Within that stretch it comes nearest at 4.64 eV, where ε is −2.3 + 9.0i across c and 0.90 + 8.5i along c."]}, "run_times": {"this_property": ["r²SCAN+rVV10 single point with independent-particle optics (12 atoms, 243 k-points, 228 bands, k·p interpolation between the k-points): 2.2 min on 4 vCPUs (AMD EPYC)."]}}